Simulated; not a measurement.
{"material": "amorphous B₁O₀.₃₃N₀.₇₈ on GaN", "family": "amorphous insulators on GaN and silicon carbide", "design": {"channel": "GaN", "host": "B", "guest": null, "share": 0.1, "nitrogen": 0.7}, "what": "one periodic stack of amorphous B₁O₀.₃₃N₀.₇₈ and GaN(0001), with two interfaces", "formula": "Ga120B75H18N183O27", "method": "Quenched from the melt with the learned potential PET-MAD, and partly relaxed in r²SCAN with the channel's inner planes held. The barriers use this stack's line-up, HSE06 edges for the channel, and dielectric-dependent PBE0 edges for the vibrating glass. The channel is two mirrored halves, whose backs are capped with hydrogen and face each other across a gap.", "check_against_measurements": {"summary": "Barriers for holes were compared with 18 photoemission values from three groups, mostly of simple oxides on GaN. A change of insulator within one group's values was 0.63 eV off, against 1.03 eV for predicting no change, but among the metal oxides alone it was hardly better than predicting no change. Barriers for electrons failed the same check (1.6 eV off, no better than no change), and oxynitrides, the interface's own dipole and the other properties are unchecked.", "properties": {"barrier for holes": {"bar": "missed, with an error in a change of 0.63 eV, where 0.5 was allowed and predicting no change gives 1.03", "least_change_taken_as_resolved": "0.65 eV"}}, "failed": {"barrier for electrons": "an error in a change of 1.63 eV, against a bar of 0.50 and 1.60 for predicting no change"}}, "known_limit": "Against 12 measured cases on GaN and SiC, ten of this method's conduction edges were within about 0.8 eV, as often high as low. MgO's was about 3 eV too low, and that of an oxide of Al and Ti 1.5 eV too high. So a change in the barrier for electrons between insulators was no better than predicting none.", "caveats": ["By our own rule, a cell is partly crystallised if its cations' strongest Bragg peak is over half a perfect crystal's. Glassy ones have 0.15 to 0.4 of it, and some lie between.", "The hybrid's gaps of these glasses can miss those of real films by about 2 eV either way. Silica's is 9.9 eV against a measured 8.9 (Afanas'ev and Stesmans, 2000), and MgO's barriers on GaN are 2.3 eV for holes and 0.1 for electrons, against a measured 1.2 and 2.8 (Supardan and colleagues, 2019)."], "quench_ps": 13.8, "partly_crystallised": false, "strongest_bragg_peak_of_the_cations": 0.18, "barriers_ev": {"electrons": null, "holes": null}, "r2scan_gap_at_one_k_point_ev": 0.124, "largest_force_left_ev_angstrom": 0.054, "structure_from_learned_potential": {"lattice_angstrom": [[9.567, 5.524, 0.0], [-9.567, 5.524, 0.0], [0.0, 0.0, 48.365]], "sites_fractional": [["Ga", 0.9886, 0.4828, 0.5772], ["Ga", 0.1693, 0.8279, 0.5792], ["Ga", 0.0133, 0.0014, 0.5842], ["Ga", 0.1582, 0.3336, 0.5838], ["Ga", 0.3374, 0.6678, 0.5812], ["Ga", 0.334, 0.1652, 0.5777], ["Ga", 0.4989, 0.4943, 0.5739], ["Ga", 0.6639, 0.8377, 0.5772], ["Ga", 0.5023, 0.005, 0.5771], ["Ga", 0.6804, 0.3328, 0.5812], ["Ga", 0.8357, 0.6509, 0.5861], ["Ga", 0.8301, 0.1579, 0.5774], ["N", 0.1648, 0.6562, 0.5685], ["N", 0.3316, 0.9968, 0.5644], ["N", 0.1677, 0.1718, 0.5684], ["N", 0.3299, 0.4958, 0.5686], ["N", 0.4965, 0.8336, 0.5654], ["N", 0.501, 0.3302, 0.5654], ["N", 0.6692, 0.6661, 0.5709], ["N", 0.8397, 0.9925, 0.5671], ["N", 0.6688, 0.1656, 0.5654], ["N", 0.8311, 0.4996, 0.5647], ["N", 0.9971, 0.8252, 0.5704], ["N", 0.9994, 0.323, 0.5644], ["Ga", 0.1663, 0.6653, 0.5268], ["Ga", 0.3329, 0.9996, 0.525], ["Ga", 0.1659, 0.1678, 0.5273], ["Ga", 0.3303, 0.4984, 0.5264], ["Ga", 0.4987, 0.8332, 0.5253], ["Ga", 0.5004, 0.3313, 0.5254], ["Ga", 0.6696, 0.6674, 0.5266], ["Ga", 0.8359, 1.0, 0.5263], ["Ga", 0.6673, 0.1677, 0.5255], ["Ga", 0.8323, 0.5002, 0.5257], ["Ga", 0.9987, 0.8319, 0.528], ["Ga", 0.0005, 0.3322, 0.5253], ["N", 0.0, 0.5, 0.5132], ["N", 0.1667, 0.8333, 0.5132], ["N", 0.0, 0.0, 0.5132], ["N", 0.1667, 0.3333, 0.5132], ["N", 0.3333, 0.6667, 0.5132], ["N", 0.3333, 0.1667, 0.5132], ["N", 0.5, 0.5, 0.5132], ["N", 0.6667, 0.8333, 0.5132], ["N", 0.5, 0.0, 0.5132], ["N", 0.6667, 0.3333, 0.5132], ["N", 0.8333, 0.6667, 0.5132], ["N", 0.8333, 0.1667, 0.5132], ["Ga", 0.0, 0.5, 0.4727], ["Ga", 0.1667, 0.8333, 0.4727], ["Ga", 0.0, 0.0, 0.4727], ["Ga", 0.1667, 0.3333, 0.4727], ["Ga", 0.3333, 0.6667, 0.4727], ["Ga", 0.3333, 0.1667, 0.4727], ["Ga", 0.5, 0.5, 0.4727], ["Ga", 0.6667, 0.8333, 0.4727], ["Ga", 0.5, 0.0, 0.4727], ["Ga", 0.6667, 0.3333, 0.4727], ["Ga", 0.8333, 0.6667, 0.4727], ["Ga", 0.8333, 0.1667, 0.4727], ["N", 0.1667, 0.6667, 0.4595], ["N", 0.3333, 1.0, 0.4595], ["N", 0.1667, 0.1667, 0.4595], ["N", 0.3333, 0.5, 0.4595], ["N", 0.5, 0.8333, 0.4595], ["N", 0.5, 0.3333, 0.4595], ["N", 0.6667, 0.6667, 0.4595], ["N", 0.8333, 1.0, 0.4595], ["N", 0.6667, 0.1667, 0.4595], ["N", 0.8333, 0.5, 0.4595], ["N", 0.0, 0.8333, 0.4595], ["N", 1.0, 0.3333, 0.4595], ["Ga", 0.1667, 0.6667, 0.419], ["Ga", 0.3333, 1.0, 0.419], ["Ga", 0.1667, 0.1667, 0.419], ["Ga", 0.3333, 0.5, 0.419], ["Ga", 0.5, 0.8333, 0.419], ["Ga", 0.5, 0.3333, 0.419], ["Ga", 0.6667, 0.6667, 0.419], ["Ga", 0.8333, 1.0, 0.419], ["Ga", 0.6667, 0.1667, 0.419], ["Ga", 0.8333, 0.5, 0.419], ["Ga", 0.0, 0.8333, 0.419], ["Ga", 1.0, 0.3333, 0.419], ["N", 0.0, 0.5, 0.4058], ["N", 0.1667, 0.8333, 0.4058], ["N", 0.0, 0.0, 0.4058], ["N", 0.1667, 0.3333, 0.4058], ["N", 0.3333, 0.6667, 0.4058], ["N", 0.3333, 0.1667, 0.4058], ["N", 0.5, 0.5, 0.4058], ["N", 0.6667, 0.8333, 0.4058], ["N", 0.5, 0.0, 0.4058], ["N", 0.6667, 0.3333, 0.4058], ["N", 0.8333, 0.6667, 0.4058], ["N", 0.8333, 0.1667, 0.4058], ["Ga", 0.0, 0.5, 0.3653], ["Ga", 0.1667, 0.8333, 0.3653], ["Ga", 0.0, 0.0, 0.3653], ["Ga", 0.1667, 0.3333, 0.3653], ["Ga", 0.3333, 0.6667, 0.3653], ["Ga", 0.3333, 0.1667, 0.3653], ["Ga", 0.5, 0.5, 0.3653], ["Ga", 0.6667, 0.8333, 0.3653], ["Ga", 0.5, 0.0, 0.3653], ["Ga", 0.6667, 0.3333, 0.3653], ["Ga", 0.8333, 0.6667, 0.3653], ["Ga", 0.8333, 0.1667, 0.3653], ["N", 0.1667, 0.6667, 0.3521], ["N", 0.3333, 1.0, 0.3521], ["N", 0.1667, 0.1667, 0.3521], ["N", 0.3333, 0.5, 0.3521], ["N", 0.5, 0.8333, 0.3521], ["N", 0.5, 0.3333, 0.3521], ["N", 0.6667, 0.6667, 0.3521], ["N", 0.8333, 1.0, 0.3521], ["N", 0.6667, 0.1667, 0.3521], ["N", 0.8333, 0.5, 0.3521], ["N", 0.0, 0.8333, 0.3521], ["N", 1.0, 0.3333, 0.3521], ["H", 0.3333, 1.0, 0.331], ["H", 0.1667, 0.1667, 0.331], ["H", 0.3333, 0.5, 0.331], ["H", 0.5, 0.8333, 0.331], ["H", 0.6667, 0.6667, 0.331], ["H", 0.6667, 0.1667, 0.331], ["H", 0.8333, 0.5, 0.331], ["H", 0.0, 0.8333, 0.331], ["H", 1.0, 0.3333, 0.331], ["Ga", 0.9972, 0.4958, 0.0001], ["Ga", 0.1784, 0.8448, 0.0012], ["Ga", 0.9921, 0.9877, 0.998], ["Ga", 0.1637, 0.3323, 0.0016], ["Ga", 0.3442, 0.6766, 0.9991], ["Ga", 0.3447, 0.1617, 0.9989], ["Ga", 0.4996, 0.498, 0.0034], ["Ga", 0.6692, 0.8327, 0.9995], ["Ga", 0.5148, 0.0042, 0.9995], ["Ga", 0.6732, 0.3296, 0.0011], ["Ga", 0.8401, 0.671, 0.0076], ["Ga", 0.8395, 0.1616, 0.0013], ["N", 0.1699, 0.6679, 0.0106], ["N", 0.3482, 0.0016, 0.0145], ["N", 0.1685, 0.1624, 0.0093], ["N", 0.3332, 0.4994, 0.0129], ["N", 0.5068, 0.8356, 0.0139], ["N", 0.5042, 0.3342, 0.0129], ["N", 0.6671, 0.6635, 0.0134], ["N", 0.834, 0.9929, 0.0143], ["N", 0.6766, 0.1678, 0.0143], ["N", 0.8353, 0.5006, 0.0143], ["N", 0.008, 0.8343, 0.0159], ["N", 0.0028, 0.3347, 0.0143], ["Ga", 0.1674, 0.6672, 0.0528], ["Ga", 0.3359, 0.0002, 0.0542], ["Ga", 0.1667, 0.165, 0.0527], ["Ga", 0.3326, 0.5005, 0.0542], ["Ga", 0.5009, 0.8343, 0.0538], ["Ga", 0.5002, 0.3325, 0.054], ["Ga", 0.6659, 0.6674, 0.0549], ["Ga", 0.8334, 0.9988, 0.054], ["Ga", 0.6674, 0.1657, 0.0543], ["Ga", 0.8336, 0.4986, 0.055], ["Ga", 0.0027, 0.8355, 0.0554], ["Ga", 0.9998, 0.3333, 0.0545], ["N", 0.0, 0.5, 0.0669], ["N", 0.1667, 0.8333, 0.0669], ["N", 0.0, 0.0, 0.0669], ["N", 0.1667, 0.3333, 0.0669], ["N", 0.3333, 0.6667, 0.0669], ["N", 0.3333, 0.1667, 0.0669], ["N", 0.5, 0.5, 0.0669], ["N", 0.6667, 0.8333, 0.0669], ["N", 0.5, 0.0, 0.0669], ["N", 0.6667, 0.3333, 0.0669], ["N", 0.8333, 0.6667, 0.0669], ["N", 0.8333, 0.1667, 0.0669], ["Ga", 0.0, 0.5, 0.1074], ["Ga", 0.1667, 0.8333, 0.1074], ["Ga", 0.0, 0.0, 0.1074], ["Ga", 0.1667, 0.3333, 0.1074], ["Ga", 0.3333, 0.6667, 0.1074], ["Ga", 0.3333, 0.1667, 0.1074], ["Ga", 0.5, 0.5, 0.1074], ["Ga", 0.6667, 0.8333, 0.1074], ["Ga", 0.5, 0.0, 0.1074], ["Ga", 0.6667, 0.3333, 0.1074], ["Ga", 0.8333, 0.6667, 0.1074], ["Ga", 0.8333, 0.1667, 0.1074], ["N", 0.1667, 0.6667, 0.1206], ["N", 0.3333, 1.0, 0.1206], ["N", 0.1667, 0.1667, 0.1206], ["N", 0.3333, 0.5, 0.1206], ["N", 0.5, 0.8333, 0.1206], ["N", 0.5, 0.3333, 0.1206], ["N", 0.6667, 0.6667, 0.1206], ["N", 0.8333, 1.0, 0.1206], ["N", 0.6667, 0.1667, 0.1206], ["N", 0.8333, 0.5, 0.1206], ["N", 0.0, 0.8333, 0.1206], ["N", 1.0, 0.3333, 0.1206], ["Ga", 0.1667, 0.6667, 0.1611], ["Ga", 0.3333, 1.0, 0.1611], ["Ga", 0.1667, 0.1667, 0.1611], ["Ga", 0.3333, 0.5, 0.1611], ["Ga", 0.5, 0.8333, 0.1611], ["Ga", 0.5, 0.3333, 0.1611], ["Ga", 0.6667, 0.6667, 0.1611], ["Ga", 0.8333, 1.0, 0.1611], ["Ga", 0.6667, 0.1667, 0.1611], ["Ga", 0.8333, 0.5, 0.1611], ["Ga", 0.0, 0.8333, 0.1611], ["Ga", 1.0, 0.3333, 0.1611], ["N", 0.0, 0.5, 0.1743], ["N", 0.1667, 0.8333, 0.1743], ["N", 0.0, 0.0, 0.1743], ["N", 0.1667, 0.3333, 0.1743], ["N", 0.3333, 0.6667, 0.1743], ["N", 0.3333, 0.1667, 0.1743], ["N", 0.5, 0.5, 0.1743], ["N", 0.6667, 0.8333, 0.1743], ["N", 0.5, 0.0, 0.1743], ["N", 0.6667, 0.3333, 0.1743], ["N", 0.8333, 0.6667, 0.1743], ["N", 0.8333, 0.1667, 0.1743], ["Ga", 0.0, 0.5, 0.2148], ["Ga", 0.1667, 0.8333, 0.2148], ["Ga", 0.0, 0.0, 0.2148], ["Ga", 0.1667, 0.3333, 0.2148], ["Ga", 0.3333, 0.6667, 0.2148], ["Ga", 0.3333, 0.1667, 0.2148], ["Ga", 0.5, 0.5, 0.2148], ["Ga", 0.6667, 0.8333, 0.2148], ["Ga", 0.5, 0.0, 0.2148], ["Ga", 0.6667, 0.3333, 0.2148], ["Ga", 0.8333, 0.6667, 0.2148], ["Ga", 0.8333, 0.1667, 0.2148], ["N", 0.1667, 0.6667, 0.228], ["N", 0.3333, 1.0, 0.228], ["N", 0.1667, 0.1667, 0.228], ["N", 0.3333, 0.5, 0.228], ["N", 0.5, 0.8333, 0.228], ["N", 0.5, 0.3333, 0.228], ["N", 0.6667, 0.6667, 0.228], ["N", 0.8333, 1.0, 0.228], ["N", 0.6667, 0.1667, 0.228], ["N", 0.8333, 0.5, 0.228], ["N", 0.0, 0.8333, 0.228], ["N", 1.0, 0.3333, 0.228], ["H", 0.3333, 1.0, 0.2491], ["H", 0.1667, 0.1667, 0.2491], ["H", 0.3333, 0.5, 0.2491], ["H", 0.5, 0.8333, 0.2491], ["H", 0.6667, 0.6667, 0.2491], ["H", 0.6667, 0.1667, 0.2491], ["H", 0.8333, 0.5, 0.2491], ["H", 0.0, 0.8333, 0.2491], ["H", 1.0, 0.3333, 0.2491], ["N", 0.7289, 0.6145, 0.7538], ["N", 0.8084, 0.6516, 0.8536], ["O", 0.4457, 0.8096, 0.6996], ["B", 0.5528, 0.0607, 0.8704], ["O", 0.2616, 0.1682, 0.7807], ["B", 0.2783, 0.3942, 0.7352], ["B", 0.374, 0.4628, 0.7872], ["B", 0.0352, 0.4323, 0.8987], ["O", 0.5984, 0.6807, 0.6386], ["N", 0.0366, 0.5334, 0.6459], ["B", 0.501, 0.195, 0.6273], ["O", 0.4533, 0.6041, 0.7855], ["B", 0.5381, 0.2746, 0.9511], ["B", 0.3444, 0.9869, 0.6178], ["O", 0.2415, 0.8556, 0.6154], ["B", 0.6761, 0.8778, 0.7654], ["N", 0.0805, 0.5543, 0.9175], ["N", 0.0822, 0.8563, 0.7022], ["B", 0.9363, 0.138, 0.83], ["B", 0.7895, 0.8091, 0.9497], ["B", 0.3228, 0.5239, 0.6857], ["B", 0.1312, 0.3981, 0.696], ["N", 0.771, 0.1101, 0.9288], ["N", 0.1509, 0.4126, 0.8882], ["O", 0.6433, 0.4981, 0.8898], ["B", 0.5351, 0.7794, 0.9481], ["N", 0.6752, 0.1574, 0.8851], ["B", 0.7847, 0.2865, 0.8729], ["B", 0.9419, 0.8352, 0.6943], ["B", 0.2799, 0.5436, 0.8897], ["N", 0.7885, 0.2372, 0.7982], ["B", 0.943, 0.1516, 0.709], ["B", 0.1039, 0.5792, 0.672], ["N", 0.8424, 0.0475, 0.8093], ["N", 0.6674, 0.8052, 0.9605], ["B", 0.8866, 0.805, 0.853], ["N", 0.4024, 0.3798, 0.8077], ["N", 0.027, 0.2372, 0.9244], ["B", 0.9148, 0.5023, 0.6274], ["O", 0.0942, 0.6462, 0.6939], ["O", 0.2741, 0.7074, 0.8457], ["O", 0.4481, 0.5574, 0.6756], ["B", 0.3659, 0.8443, 0.8541], ["N", 0.5029, 0.0016, 0.7326], ["N", 0.2267, 0.0325, 0.9198], ["N", 0.9816, 0.9111, 0.6686], ["N", 0.5928, 0.4688, 0.6541], ["B", 0.7785, 0.9981, 0.6248], ["B", 0.5103, 0.3386, 0.6678], ["N", 0.6905, 0.0146, 0.7681], ["O", 0.8198, 0.7929, 0.7082], ["N", 0.0085, 0.2752, 0.6986], ["O", 0.4258, 0.486, 0.9541], ["O", 0.1834, 0.8005, 0.8983], ["B", 0.4679, 0.1009, 0.7205], ["B", 0.2174, 0.771, 0.8277], ["N", 0.3192, 0.9165, 0.8358], ["N", 0.2598, 0.4678, 0.7123], ["O", 0.9856, 0.9066, 0.8717], ["B", 0.9643, 0.954, 0.6422], ["B", 0.7736, 0.0997, 0.7913], ["N", 0.3953, 0.6877, 0.9605], ["B", 0.7957, 0.8981, 0.8095], ["B", 0.5563, 0.97, 0.6335], ["O", 0.4999, 0.21, 0.6573], ["N", 0.524, 0.3595, 0.9298], ["N", 0.2606, 0.2766, 0.9311], ["N", 0.4986, 0.2369, 0.7312], ["N", 0.1896, 0.4999, 0.6707], ["B", 0.7523, 0.5423, 0.7746], ["B", 0.4006, 0.2722, 0.7176], ["N", 0.8386, 0.6141, 0.7997], ["B", 0.6505, 0.4615, 0.9159], ["N", 0.3397, 0.1219, 0.6167], ["N", 0.1307, 0.1542, 0.889], ["N", 0.5461, 0.8665, 0.9236], ["O", 0.3296, 0.1398, 0.8243], ["B", 0.2661, 0.2578, 0.7615], ["B", 0.7751, 0.6683, 0.8224], ["O", 0.2616, 0.814, 0.7242], ["B", 0.384, 0.0635, 0.8353], ["N", 0.0963, 0.3551, 0.6221], ["N", 0.612, 0.3274, 0.6166], ["B", 0.9748, 0.6586, 0.8044], ["B", 0.1158, 0.4575, 0.6419], ["O", 0.9288, 0.1556, 0.9688], ["B", 0.7232, 0.7149, 0.7415], ["N", 0.6914, 0.3928, 0.772], ["B", 0.8613, 0.6709, 0.9255], ["N", 0.386, 0.6631, 0.894], ["B", 0.7595, 0.8896, 0.7133], ["N", 0.5961, 0.406, 0.8436], ["N", 0.4731, 0.9081, 0.8748], ["B", 0.6303, 0.0001, 0.9388], ["B", 0.5363, 0.7463, 0.626], ["B", 0.0375, 0.8508, 0.9546], ["N", 0.8471, 0.8289, 0.8263], ["N", 0.769, 0.3276, 0.8459], ["O", 0.784, 0.737, 0.9253], ["B", 0.1196, 0.9487, 0.6775], ["N", 0.4062, 0.2832, 0.6881], ["O", 0.6912, 0.9072, 0.6896], ["B", 0.146, 0.8874, 0.9114], ["B", 0.7797, 0.1884, 0.9055], ["B", 0.2122, 0.0731, 0.6342], ["N", 0.1027, 0.7068, 0.8112], ["N", 0.0762, 0.0226, 0.6228], ["N", 0.1776, 0.9221, 0.9656], ["B", 0.1473, 0.7736, 0.7076], ["B", 0.6169, 0.2947, 0.7489], ["N", 0.7914, 0.5214, 0.9286], ["N", 0.8901, 0.3288, 0.8942], ["N", 0.9495, 0.4658, 0.9615], ["B", 0.6168, 0.2878, 0.8449], ["B", 0.4718, 0.8136, 0.8977], ["B", 0.0433, 0.0501, 0.8681], ["B", 0.5656, 0.8905, 0.6841], ["O", 0.5884, 0.0159, 0.9641], ["B", 0.8084, 0.4383, 0.9507], ["N", 0.9253, 0.8681, 0.9643], ["B", 0.6262, 0.0687, 0.7498], ["O", 0.3921, 0.052, 0.6968], ["N", 0.679, 0.327, 0.9621], ["B", 0.5836, 0.6716, 0.7978], ["N", 0.5181, 0.137, 0.8494], ["N", 0.2715, 0.3911, 0.7657], ["N", 0.497, 0.0442, 0.6188], ["N", 0.8412, 0.1418, 0.6174], ["N", 0.6198, 0.6002, 0.8171], ["N", 0.827, 0.5706, 0.6238], ["B", 0.5337, 0.4559, 0.8235], ["B", 0.1581, 0.3174, 0.9387], ["B", 0.3712, 0.1343, 0.6774], ["O", 0.544, 0.955, 0.6613], ["B", 0.5457, 0.5687, 0.6562], ["N", 0.6871, 0.2156, 0.7519], ["B", 0.4018, 0.8684, 0.7193], ["O", 0.8333, 0.9216, 0.6341], ["B", 0.2816, 0.04, 0.9497], ["B", 0.8361, 0.2847, 0.8261], ["N", 0.6246, 0.8997, 0.6189], ["B", 0.3349, 0.545, 0.9548], ["B", 0.6813, 0.4591, 0.6305], ["B", 0.9407, 0.2893, 0.6187], ["O", 0.4021, 0.677, 0.6176], ["B", 0.9045, 0.1626, 0.9417], ["B", 0.0658, 0.4895, 0.9455], ["O", 0.8801, 0.0309, 0.7199], ["B", 0.0947, 0.6876, 0.9152], ["N", 0.6806, 0.8134, 0.791], ["N", 0.0185, 0.761, 0.9286], ["B", 0.7383, 0.2914, 0.7773], ["N", 0.6811, 0.8171, 0.7394], ["N", 0.286, 0.2655, 0.7321], ["N", 0.2366, 0.0507, 0.6628], ["O", 0.9408, 0.2614, 0.8362], ["B", 0.6936, 0.5258, 0.8631], ["B", 0.3308, 0.2288, 0.8053], ["N", 0.8881, 0.3836, 0.6105], ["B", 0.4041, 0.3726, 0.9373], ["O", 0.0173, 0.1023, 0.8451], ["B", 0.1004, 0.2656, 0.8973], ["B", 0.2075, 0.1481, 0.9125], ["N", 0.1814, 0.4443, 0.9536], ["N", 0.4064, 0.1533, 0.9617]]}, "structure_after_r2scan": {"lattice_angstrom": [[9.567, 5.524, 0.0], [-9.567, 5.524, 0.0], [0.0, 0.0, 48.365]], "sites_fractional": [["Ga", 0.9907, 0.4883, 0.5778], ["Ga", 0.1705, 0.8332, 0.5797], ["Ga", 0.0135, 0.0055, 0.5843], ["Ga", 0.1587, 0.3372, 0.5845], ["Ga", 0.3382, 0.6716, 0.5815], ["Ga", 0.3348, 0.17, 0.5774], ["Ga", 0.501, 0.4957, 0.575], ["Ga", 0.664, 0.8419, 0.5782], ["Ga", 0.5027, 0.0098, 0.5781], ["Ga", 0.69, 0.3385, 0.583], ["Ga", 0.8366, 0.6572, 0.586], ["Ga", 0.8313, 0.1608, 0.5777], ["N", 0.1659, 0.6611, 0.5686], ["N", 0.3326, 0.0007, 0.5644], ["N", 0.1678, 0.1753, 0.5679], ["N", 0.3318, 0.4995, 0.5689], ["N", 0.4972, 0.8381, 0.5655], ["N", 0.5019, 0.3329, 0.5651], ["N", 0.6694, 0.6703, 0.5705], ["N", 0.84, 0.9958, 0.5671], ["N", 0.6702, 0.1694, 0.5657], ["N", 0.8338, 0.5052, 0.5648], ["N", 0.999, 0.8302, 0.5699], ["N", 0.9998, 0.3275, 0.5647], ["Ga", 0.1664, 0.666, 0.5271], ["Ga", 0.3332, 0.0, 0.5253], ["Ga", 0.166, 0.1684, 0.5274], ["Ga", 0.3307, 0.4986, 0.527], ["Ga", 0.4988, 0.834, 0.5257], ["Ga", 0.5006, 0.3319, 0.5258], ["Ga", 0.6696, 0.6679, 0.5271], ["Ga", 0.8358, 0.0001, 0.5266], ["Ga", 0.6671, 0.1683, 0.526], ["Ga", 0.8321, 0.5003, 0.526], ["Ga", 0.9988, 0.8325, 0.5283], ["Ga", 0.0006, 0.3326, 0.5257], ["N", 0.0, 0.5, 0.5132], ["N", 0.1667, 0.8333, 0.5132], ["N", 0.0, 0.0, 0.5132], ["N", 0.1667, 0.3333, 0.5132], ["N", 0.3333, 0.6667, 0.5132], ["N", 0.3333, 0.1667, 0.5132], ["N", 0.5, 0.5, 0.5132], ["N", 0.6667, 0.8333, 0.5132], ["N", 0.5, 0.0, 0.5132], ["N", 0.6667, 0.3333, 0.5132], ["N", 0.8333, 0.6667, 0.5132], ["N", 0.8333, 0.1667, 0.5132], ["Ga", 0.0, 0.5, 0.4727], ["Ga", 0.1667, 0.8333, 0.4727], ["Ga", 0.0, 0.0, 0.4727], ["Ga", 0.1667, 0.3333, 0.4727], ["Ga", 0.3333, 0.6667, 0.4727], ["Ga", 0.3333, 0.1667, 0.4727], ["Ga", 0.5, 0.5, 0.4727], ["Ga", 0.6667, 0.8333, 0.4727], ["Ga", 0.5, 0.0, 0.4727], ["Ga", 0.6667, 0.3333, 0.4727], ["Ga", 0.8333, 0.6667, 0.4727], ["Ga", 0.8333, 0.1667, 0.4727], ["N", 0.1667, 0.6667, 0.4595], ["N", 0.3333, 1.0, 0.4595], ["N", 0.1667, 0.1667, 0.4595], ["N", 0.3333, 0.5, 0.4595], ["N", 0.5, 0.8333, 0.4595], ["N", 0.5, 0.3333, 0.4595], ["N", 0.6667, 0.6667, 0.4595], ["N", 0.8333, 1.0, 0.4595], ["N", 0.6667, 0.1667, 0.4595], ["N", 0.8333, 0.5, 0.4595], ["N", 0.0, 0.8333, 0.4595], ["N", 1.0, 0.3333, 0.4595], ["Ga", 0.1667, 0.6667, 0.419], ["Ga", 0.3333, 1.0, 0.419], ["Ga", 0.1667, 0.1667, 0.419], ["Ga", 0.3333, 0.5, 0.419], ["Ga", 0.5, 0.8333, 0.419], ["Ga", 0.5, 0.3333, 0.419], ["Ga", 0.6667, 0.6667, 0.419], ["Ga", 0.8333, 1.0, 0.419], ["Ga", 0.6667, 0.1667, 0.419], ["Ga", 0.8333, 0.5, 0.419], ["Ga", 0.0, 0.8333, 0.419], ["Ga", 1.0, 0.3333, 0.419], ["N", 0.0, 0.5, 0.4058], ["N", 0.1667, 0.8333, 0.4058], ["N", 0.0, 0.0, 0.4058], ["N", 0.1667, 0.3333, 0.4058], ["N", 0.3333, 0.6667, 0.4058], ["N", 0.3333, 0.1667, 0.4058], ["N", 0.5, 0.5, 0.4058], ["N", 0.6667, 0.8333, 0.4058], ["N", 0.5, 0.0, 0.4058], ["N", 0.6667, 0.3333, 0.4058], ["N", 0.8333, 0.6667, 0.4058], ["N", 0.8333, 0.1667, 0.4058], ["Ga", 0.0, 0.5, 0.3653], ["Ga", 0.1667, 0.8333, 0.3653], ["Ga", 0.0, 0.0, 0.3653], ["Ga", 0.1667, 0.3333, 0.3653], ["Ga", 0.3333, 0.6667, 0.3653], ["Ga", 0.3333, 0.1667, 0.3653], ["Ga", 0.5, 0.5, 0.3653], ["Ga", 0.6667, 0.8333, 0.3653], ["Ga", 0.5, 0.0, 0.3653], ["Ga", 0.6667, 0.3333, 0.3653], ["Ga", 0.8333, 0.6667, 0.3653], ["Ga", 0.8333, 0.1667, 0.3653], ["N", 0.1667, 0.6667, 0.3521], ["N", 0.3333, 1.0, 0.3521], ["N", 0.1667, 0.1667, 0.3521], ["N", 0.3333, 0.5, 0.3521], ["N", 0.5, 0.8333, 0.3521], ["N", 0.5, 0.3333, 0.3521], ["N", 0.6667, 0.6667, 0.3521], ["N", 0.8333, 1.0, 0.3521], ["N", 0.6667, 0.1667, 0.3521], ["N", 0.8333, 0.5, 0.3521], ["N", 0.0, 0.8333, 0.3521], ["N", 1.0, 0.3333, 0.3521], ["H", 0.3333, 1.0, 0.331], ["H", 0.1667, 0.1667, 0.331], ["H", 0.3333, 0.5, 0.331], ["H", 0.5, 0.8333, 0.331], ["H", 0.6667, 0.6667, 0.331], ["H", 0.6667, 0.1667, 0.331], ["H", 0.8333, 0.5, 0.331], ["H", 0.0, 0.8333, 0.331], ["H", 1.0, 0.3333, 0.331], ["Ga", 0.9888, 0.4952, 0.9993], ["Ga", 0.1724, 0.8443, 0.0013], ["Ga", 0.9864, 0.9837, 0.9988], ["Ga", 0.1584, 0.3339, 0.0003], ["Ga", 0.3379, 0.6769, 0.9989], ["Ga", 0.3382, 0.1606, 0.9984], ["Ga", 0.4957, 0.4989, 0.0029], ["Ga", 0.6614, 0.8315, 0.9993], ["Ga", 0.5109, 0.0053, 0.999], ["Ga", 0.6682, 0.3309, 0.0002], ["Ga", 0.8389, 0.6809, 0.0028], ["Ga", 0.8334, 0.1605, 0.9996], ["N", 0.1638, 0.6666, 0.0109], ["N", 0.3439, 0.0013, 0.0143], ["N", 0.1632, 0.1628, 0.0091], ["N", 0.329, 0.4997, 0.0127], ["N", 0.501, 0.8357, 0.0141], ["N", 0.4982, 0.3332, 0.0128], ["N", 0.6631, 0.6642, 0.0134], ["N", 0.8286, 0.9928, 0.014], ["N", 0.6736, 0.1696, 0.0141], ["N", 0.8294, 0.506, 0.0133], ["N", 0.0061, 0.8357, 0.0169], ["N", 0.9968, 0.3338, 0.0138], ["Ga", 0.1661, 0.6667, 0.0526], ["Ga", 0.3354, 0.9999, 0.0539], ["Ga", 0.1659, 0.1653, 0.0523], ["Ga", 0.3321, 0.5003, 0.0538], ["Ga", 0.5004, 0.8344, 0.0537], ["Ga", 0.4998, 0.3327, 0.0536], ["Ga", 0.6667, 0.6672, 0.0541], ["Ga", 0.8327, 0.999, 0.0536], ["Ga", 0.6675, 0.1662, 0.0538], ["Ga", 0.8329, 0.5008, 0.0537], ["Ga", 0.0013, 0.8341, 0.0555], ["Ga", 0.999, 0.3332, 0.0538], ["N", 0.0, 0.5, 0.0669], ["N", 0.1667, 0.8333, 0.0669], ["N", 0.0, 0.0, 0.0669], ["N", 0.1667, 0.3333, 0.0669], ["N", 0.3333, 0.6667, 0.0669], ["N", 0.3333, 0.1667, 0.0669], ["N", 0.5, 0.5, 0.0669], ["N", 0.6667, 0.8333, 0.0669], ["N", 0.5, 0.0, 0.0669], ["N", 0.6667, 0.3333, 0.0669], ["N", 0.8333, 0.6667, 0.0669], ["N", 0.8333, 0.1667, 0.0669], ["Ga", 0.0, 0.5, 0.1074], ["Ga", 0.1667, 0.8333, 0.1074], ["Ga", 0.0, 0.0, 0.1074], ["Ga", 0.1667, 0.3333, 0.1074], ["Ga", 0.3333, 0.6667, 0.1074], ["Ga", 0.3333, 0.1667, 0.1074], ["Ga", 0.5, 0.5, 0.1074], ["Ga", 0.6667, 0.8333, 0.1074], ["Ga", 0.5, 0.0, 0.1074], ["Ga", 0.6667, 0.3333, 0.1074], ["Ga", 0.8333, 0.6667, 0.1074], ["Ga", 0.8333, 0.1667, 0.1074], ["N", 0.1667, 0.6667, 0.1206], ["N", 0.3333, 1.0, 0.1206], ["N", 0.1667, 0.1667, 0.1206], ["N", 0.3333, 0.5, 0.1206], ["N", 0.5, 0.8333, 0.1206], ["N", 0.5, 0.3333, 0.1206], ["N", 0.6667, 0.6667, 0.1206], ["N", 0.8333, 1.0, 0.1206], ["N", 0.6667, 0.1667, 0.1206], ["N", 0.8333, 0.5, 0.1206], ["N", 0.0, 0.8333, 0.1206], ["N", 1.0, 0.3333, 0.1206], ["Ga", 0.1667, 0.6667, 0.1611], ["Ga", 0.3333, 1.0, 0.1611], ["Ga", 0.1667, 0.1667, 0.1611], ["Ga", 0.3333, 0.5, 0.1611], ["Ga", 0.5, 0.8333, 0.1611], ["Ga", 0.5, 0.3333, 0.1611], ["Ga", 0.6667, 0.6667, 0.1611], ["Ga", 0.8333, 1.0, 0.1611], ["Ga", 0.6667, 0.1667, 0.1611], ["Ga", 0.8333, 0.5, 0.1611], ["Ga", 0.0, 0.8333, 0.1611], ["Ga", 1.0, 0.3333, 0.1611], ["N", 0.0, 0.5, 0.1743], ["N", 0.1667, 0.8333, 0.1743], ["N", 0.0, 0.0, 0.1743], ["N", 0.1667, 0.3333, 0.1743], ["N", 0.3333, 0.6667, 0.1743], ["N", 0.3333, 0.1667, 0.1743], ["N", 0.5, 0.5, 0.1743], ["N", 0.6667, 0.8333, 0.1743], ["N", 0.5, 0.0, 0.1743], ["N", 0.6667, 0.3333, 0.1743], ["N", 0.8333, 0.6667, 0.1743], ["N", 0.8333, 0.1667, 0.1743], ["Ga", 0.0, 0.5, 0.2148], ["Ga", 0.1667, 0.8333, 0.2148], ["Ga", 0.0, 0.0, 0.2148], ["Ga", 0.1667, 0.3333, 0.2148], ["Ga", 0.3333, 0.6667, 0.2148], ["Ga", 0.3333, 0.1667, 0.2148], ["Ga", 0.5, 0.5, 0.2148], ["Ga", 0.6667, 0.8333, 0.2148], ["Ga", 0.5, 0.0, 0.2148], ["Ga", 0.6667, 0.3333, 0.2148], ["Ga", 0.8333, 0.6667, 0.2148], ["Ga", 0.8333, 0.1667, 0.2148], ["N", 0.1667, 0.6667, 0.228], ["N", 0.3333, 1.0, 0.228], ["N", 0.1667, 0.1667, 0.228], ["N", 0.3333, 0.5, 0.228], ["N", 0.5, 0.8333, 0.228], ["N", 0.5, 0.3333, 0.228], ["N", 0.6667, 0.6667, 0.228], ["N", 0.8333, 1.0, 0.228], ["N", 0.6667, 0.1667, 0.228], ["N", 0.8333, 0.5, 0.228], ["N", 0.0, 0.8333, 0.228], ["N", 1.0, 0.3333, 0.228], ["H", 0.3333, 1.0, 0.2491], ["H", 0.1667, 0.1667, 0.2491], ["H", 0.3333, 0.5, 0.2491], ["H", 0.5, 0.8333, 0.2491], ["H", 0.6667, 0.6667, 0.2491], ["H", 0.6667, 0.1667, 0.2491], ["H", 0.8333, 0.5, 0.2491], ["H", 0.0, 0.8333, 0.2491], ["H", 1.0, 0.3333, 0.2491], ["N", 0.6482, 0.5954, 0.759], ["N", 0.7799, 0.6573, 0.8553], ["O", 0.4329, 0.8186, 0.7007], ["B", 0.5276, 0.0687, 0.8715], ["O", 0.2593, 0.1781, 0.7809], ["B", 0.2725, 0.4019, 0.7354], ["B", 0.3446, 0.4697, 0.7888], ["B", 0.0197, 0.4321, 0.8969], ["O", 0.5944, 0.6869, 0.6374], ["N", 0.0349, 0.5417, 0.6458], ["B", 0.4973, 0.2104, 0.6276], ["O", 0.4141, 0.6125, 0.7888], ["B", 0.5201, 0.2684, 0.9506], ["B", 0.3437, 0.9991, 0.6183], ["O", 0.2393, 0.8684, 0.6157], ["B", 0.6547, 0.8912, 0.7673], ["N", 0.0618, 0.5524, 0.9168], ["N", 0.0784, 0.8738, 0.7004], ["B", 0.9091, 0.1479, 0.8321], ["B", 0.7666, 0.7919, 0.9502], ["B", 0.3224, 0.5341, 0.6859], ["B", 0.1284, 0.4066, 0.6959], ["N", 0.7601, 0.1139, 0.9274], ["N", 0.1381, 0.4161, 0.8865], ["O", 0.6174, 0.4953, 0.8907], ["B", 0.5203, 0.7812, 0.9477], ["N", 0.6507, 0.167, 0.8864], ["B", 0.7616, 0.2918, 0.8727], ["B", 0.9397, 0.8636, 0.6948], ["B", 0.2657, 0.548, 0.888], ["N", 0.7751, 0.253, 0.7981], ["B", 0.9273, 0.167, 0.7095], ["B", 0.1095, 0.5964, 0.6713], ["N", 0.8147, 0.057, 0.8117], ["N", 0.651, 0.7993, 0.9606], ["B", 0.8565, 0.8099, 0.8546], ["N", 0.3718, 0.3872, 0.8096], ["N", 0.0147, 0.2494, 0.9232], ["B", 0.9143, 0.5115, 0.6276], ["O", 0.1086, 0.6733, 0.692], ["O", 0.2433, 0.7138, 0.8478], ["O", 0.4504, 0.5746, 0.6757], ["B", 0.3355, 0.8505, 0.8564], ["N", 0.5044, 0.0209, 0.7316], ["N", 0.2023, 0.0267, 0.9203], ["N", 0.9816, 0.9479, 0.6695], ["N", 0.5953, 0.4836, 0.6544], ["B", 0.7754, 0.003, 0.6247], ["B", 0.5104, 0.3529, 0.6678], ["N", 0.6803, 0.0312, 0.7687], ["O", 0.8252, 0.8218, 0.71], ["N", 0.0012, 0.2887, 0.6978], ["O", 0.4107, 0.4882, 0.9531], ["O", 0.1574, 0.7976, 0.8967], ["B", 0.4704, 0.1199, 0.7194], ["B", 0.1801, 0.778, 0.8318], ["N", 0.2814, 0.9234, 0.8401], ["N", 0.2568, 0.4748, 0.7119], ["O", 0.9626, 0.9097, 0.8729], ["B", 0.9644, 0.9718, 0.6419], ["B", 0.7571, 0.1144, 0.7923], ["N", 0.3814, 0.6892, 0.9604], ["B", 0.7613, 0.9072, 0.8121], ["B", 0.5499, 0.9754, 0.6339], ["O", 0.4995, 0.2243, 0.657], ["N", 0.5053, 0.357, 0.9308], ["N", 0.2421, 0.2734, 0.9321], ["N", 0.5076, 0.2579, 0.7294], ["N", 0.1905, 0.5125, 0.6702], ["B", 0.7178, 0.5474, 0.7765], ["B", 0.4058, 0.2911, 0.7173], ["N", 0.8006, 0.6256, 0.8011], ["B", 0.6301, 0.4586, 0.9161], ["N", 0.3405, 0.1348, 0.6164], ["N", 0.1142, 0.1556, 0.8896], ["N", 0.5329, 0.8708, 0.9239], ["O", 0.2985, 0.149, 0.8272], ["B", 0.2658, 0.2687, 0.7617], ["B", 0.7373, 0.6778, 0.8245], ["O", 0.2571, 0.8384, 0.7251], ["B", 0.3512, 0.0708, 0.8383], ["N", 0.0934, 0.3648, 0.6217], ["N", 0.6087, 0.3424, 0.6164], ["B", 0.9355, 0.6655, 0.8076], ["B", 0.1159, 0.4673, 0.6422], ["O", 0.9184, 0.1511, 0.9672], ["B", 0.657, 0.705, 0.7484], ["N", 0.704, 0.4168, 0.7689], ["B", 0.8429, 0.6656, 0.9249], ["N", 0.3675, 0.6685, 0.8947], ["B", 0.749, 0.8972, 0.715], ["N", 0.569, 0.4119, 0.8441], ["N", 0.4489, 0.9148, 0.8762], ["B", 0.624, 0.0039, 0.9382], ["B", 0.5322, 0.7545, 0.6262], ["B", 0.0178, 0.8331, 0.9554], ["N", 0.8106, 0.8367, 0.8291], ["N", 0.7416, 0.3328, 0.8462], ["O", 0.7679, 0.7342, 0.9249], ["B", 0.1173, 0.9721, 0.6774], ["N", 0.4066, 0.3012, 0.6877], ["O", 0.6764, 0.9043, 0.6901], ["B", 0.1216, 0.8836, 0.9105], ["B", 0.7624, 0.1937, 0.9045], ["B", 0.212, 0.0882, 0.6339], ["N", 0.061, 0.7134, 0.8162], ["N", 0.0764, 0.035, 0.6221], ["N", 0.1578, 0.9147, 0.9658], ["B", 0.1492, 0.7968, 0.7068], ["B", 0.629, 0.3168, 0.7463], ["N", 0.7722, 0.5174, 0.9284], ["N", 0.8736, 0.3307, 0.8928], ["N", 0.9344, 0.4642, 0.9612], ["B", 0.5889, 0.2927, 0.8456], ["B", 0.4538, 0.8198, 0.8979], ["B", 0.02, 0.0529, 0.8691], ["B", 0.5528, 0.892, 0.6851], ["O", 0.5912, 0.0168, 0.9649], ["B", 0.7922, 0.4344, 0.9499], ["N", 0.8953, 0.8289, 0.968], ["B", 0.6283, 0.0893, 0.7487], ["O", 0.3868, 0.0684, 0.6966], ["N", 0.663, 0.3212, 0.9615], ["B", 0.5453, 0.6812, 0.8009], ["N", 0.4898, 0.143, 0.8508], ["N", 0.2557, 0.3949, 0.7656], ["N", 0.4953, 0.0524, 0.6188], ["N", 0.8381, 0.1484, 0.6176], ["N", 0.5823, 0.6112, 0.8208], ["N", 0.8275, 0.5805, 0.6236], ["B", 0.5005, 0.4648, 0.8257], ["B", 0.1431, 0.32, 0.9384], ["B", 0.3681, 0.1513, 0.6776], ["O", 0.5322, 0.9542, 0.6612], ["B", 0.5464, 0.5819, 0.6567], ["N", 0.6997, 0.2375, 0.7492], ["B", 0.3967, 0.886, 0.72], ["O", 0.8325, 0.9249, 0.6313], ["B", 0.2607, 0.0327, 0.9491], ["B", 0.8157, 0.298, 0.8263], ["N", 0.6213, 0.9073, 0.6192], ["B", 0.3204, 0.5468, 0.9542], ["B", 0.68, 0.4728, 0.6309], ["B", 0.9378, 0.2958, 0.6191], ["O", 0.397, 0.6867, 0.6179], ["B", 0.8938, 0.1663, 0.94], ["B", 0.0495, 0.4886, 0.9445], ["O", 0.8552, 0.049, 0.7212], ["B", 0.0756, 0.6848, 0.914], ["N", 0.6451, 0.8232, 0.7935], ["N", 0.9989, 0.755, 0.9288], ["B", 0.7431, 0.3121, 0.7752], ["N", 0.6604, 0.8279, 0.7412], ["N", 0.2919, 0.2806, 0.7323], ["N", 0.2363, 0.0699, 0.6622], ["O", 0.92, 0.275, 0.837], ["B", 0.6675, 0.529, 0.8635], ["B", 0.3084, 0.2371, 0.8068], ["N", 0.8835, 0.3899, 0.6107], ["B", 0.3858, 0.3703, 0.9373], ["O", 0.9855, 0.1106, 0.8485], ["B", 0.0869, 0.2707, 0.8957], ["B", 0.1883, 0.1463, 0.9128], ["N", 0.1679, 0.4466, 0.9536], ["N", 0.3885, 0.1446, 0.9612]]}, "definitions": "The barrier for holes is the channel's valence edge less the insulator's, and that for electrons is the insulator's conduction edge less the channel's. By our own rule, the glass's valence edge passes over one filled level for every 20 anions, which in oxides usually puts it 0.2 to 0.7 eV under the highest, and with nitrogen can put it further. Its conduction edge passes over up to as many empty levels that are spread over fewer than ten atoms.", "notes_on_the_results": {"why_null": "Most of this design's stacks have no gap, so charge can cross their interfaces and pin the line-up. The mean barriers are left null, as are those of each stack with no gap."}, "run_times": ["r²SCAN and HSE06 on the channel's crystal (4 atoms): 11 s on 16 vCPUs (Intel Xeon).", "melt, quench and vibrations of the glass with PET-MAD, 6 runs (150 atoms): 3,141 to 7,347 s each on 4 vCPUs (AMD EPYC).", "r²SCAN relaxation of the glass in the DFT code, 6 runs (150 atoms): 185 to 853 s each on 16 vCPUs (AMD EPYC, Intel Xeon).", "levels of the glass in the DFT code, once with HSE06 and twice with dielectric-dependent PBE0, 6 runs (150 atoms): 237 to 1,122 s each on 16 vCPUs (AMD EPYC, Intel Xeon).", "melt and quench of the insulator on the channel with PET-MAD, 10 runs (333 atoms): 747 to 1,973 s each on 16 vCPUs (AMD EPYC, Intel Xeon).", "r²SCAN relaxation of the stack in the DFT code, 10 runs (423 atoms): 616 to 1,355 s each on 16 vCPUs (Intel Xeon)."]}